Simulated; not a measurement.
{"material": "amorphous SiO₂/largely crystalline HfO₂ with an oxide layer of Y", "family": "dipole layers between amorphous silica and largely crystalline hafnia", "design": {"dopant": "Y", "codopant": null, "share": 50}, "added_cations_1e14_per_cm2": {"Y": 7.26}, "method": "Learned potentials made this structure. NEP89 quenched the two films, and PET-MAD relaxed them, and then, with every mass set to 25 u, melted the middle of the stack at 5000 K, held it at 3200 K for 4.5 ps, cooled it to 1400 K in 9 ps and then to 100 K, and relaxed it. r²SCAN at 500 eV (PAW, Γ point, dipole correction) then relaxed it for up to 12 steps, towards 0.12 eV/Å. Atoms tagged 0 stayed where the potentials put them, and those tagged 2 moved as one body. The undoped stacks' and crystalline oxides' values were calculated beforehand in the DFT code, with the same PAW files. A threshold shift is the vacuum step of a blank, which is the same stack with a layer of HfO₂, less this stack's.", "check_against_measurements": "This method missed its check: for six elements, differences between mean shifts were 0.32 V off, where 0.25 was allowed and predicting no change gives 0.44. That supports a large change's direction, and not its size. The other quantities are unchecked. Measured with Y alone, in other stacks: −0.14 V for 0.1 nm of its oxide, and −0.22 V for 0.7 nm (Zheng et al., IEEE Transactions on Electron Devices, 2022).", "limits": "There is no silicon channel, gate metal or fixed charge, and the layer was put at the interface by hand. The potentials have no explicit long-range electrostatics. PET-MAD's energies favour large dipoles more than r²SCAN's do, so it probably exaggerates differences between layers. The slab's free faces can set its gap. The melt's height is fixed by an assumed volume for each oxide, which the added thickness mostly repeats.", "note": "This is one small glass. Its step scatters from glass to glass by 0.6 to 1.2 V, depending on the layer, so only the mean of many is a prediction. A state's shares are as the DFT code divides it among the atoms, and another division would give other shares.", "zero_of_the_shifts": "The blank only adds HfO₂ to HfO₂, which should shift nothing, yet its vacuum step lies 0.26 ± 0.05 V from that of the stack with no layer, for an unknown cause. So the zero of these shifts is unsure by about that much, and those from the blank were mostly more negative than the measured ones.", "threshold_shift_of_all_cells_V": {"mean": -0.468, "standard_error": 0.07, "cells": 128, "mean_from_the_stack_with_no_layer": -0.203}, "r2SCAN": {"vacuum_step_hafnia_less_silica_eV": -0.387, "slab_gap_eV": 3.987, "highest_filled_state_shares": {"O": 0.94, "Si": 0.0, "Hf": 0.06, "Y": 0.0}, "lowest_empty_state_shares": {"O": 0.38, "Si": 0.0, "Hf": 0.61, "Y": 0.0}, "threshold_shift_V": -0.067, "largest_force_left_eV_per_angstrom": 0.119, "dopants": {"Y": {"effective_coordination_number": 5.33, "oxygen_bond_angstrom": 2.274, "share_of_its_oxygens_on_Si": 0.37, "share_of_its_oxygens_on_Hf": 0.63}}, "Si_O_Si_bridges": 44, "oxygens_on_one_Si": 8, "O_O_bonds": 0}, "structure_from_the_learned_potentials": {"cell_angstrom": [10.5, 10.5, 29.0], "elements": "O O Si Si Si O O O Si O O Si O O Si O Si O Si Si O O O O O Si O Si O O O O Si O Si Si O O Si O O O O Si O O O O O O Si O O Si O O O O O O Si O Si O Si Si O O O Si Si O O O O O O O Hf O O Hf O Hf O Hf Hf O Hf O Hf Hf O O Hf O O O Hf O O O O O O Hf O O Hf O O Hf O O Hf O Hf O Hf O Hf Hf Hf O Hf O Hf O O O Hf O O O O O O O O O Hf O O Hf O O O Y O O Y O O Y Y O Y Y Y O O O Y O", "tags": "11100011100110011011101000011110000000100010011110101111001111101011100022111121112122111221121122212221122111211111211112212211121212112211111211111111111111111111", "positions_angstrom": [[6.113, 0.324, 10.929], [9.602, 0.74, 10.48], [0.919, 6.494, 11.056], [5.177, 0.056, 6.741], [10.236, 8.836, 7.127], [8.065, 0.122, 8.44], [2.429, 2.347, 13.06], [2.628, 9.861, 9.966], [7.015, 3.385, 10.332], [1.141, 4.42, 7.521], [4.697, 5.555, 5.56], [1.531, 1.571, 12.004], [7.999, 4.596, 10.152], [2.021, 5.082, 5.156], [1.091, 3.98, 5.954], [0.97, 8.133, 11.301], [6.736, 9.311, 11.349], [6.965, 6.523, 6.704], [9.056, 10.008, 9.556], [4.683, 4.838, 9.338], [1.433, 6.334, 9.504], [5.476, 10.496, 8.304], [8.143, 6.861, 9.118], [4.266, 1.364, 6.342], [8.49, 2.088, 6.711], [3.159, 6.142, 5.686], [2.283, 10.496, 5.37], [5.644, 1.024, 9.509], [1.632, 5.632, 12.199], [1.72, 1.77, 10.422], [4.414, 6.25, 10.128], [9.384, 10.019, 6.331], [2.674, 8.983, 5.884], [4.204, 9.258, 6.462], [2.622, 1.268, 6.354], [8.585, 3.684, 6.368], [8.774, 4.814, 7.548], [2.877, 6.382, 7.273], [2.676, 0.913, 9.444], [6.706, 0.15, 6.135], [2.934, 7.616, 5.002], [1.292, 8.655, 6.716], [1.82, 10.442, 12.37], [8.154, 0.487, 6.862], [1.854, 2.555, 5.776], [8.168, 9.162, 10.604], [3.174, 4.405, 8.978], [8.595, 0.686, 13.06], [5.506, 3.987, 10.456], [9.471, 7.399, 6.934], [5.378, 4.959, 13.697], [7.084, 4.106, 5.777], [7.605, 6.694, 11.891], [9.136, 1.534, 11.824], [6.715, 2.216, 9.232], [5.706, 8.24, 10.777], [10.009, 3.853, 5.521], [5.543, 4.683, 7.924], [3.437, 8.198, 11.912], [9.893, 6.052, 10.996], [8.346, 6.144, 10.593], [5.075, 6.356, 12.782], [2.216, 9.144, 11.372], [2.164, 1.002, 7.914], [4.656, 7.196, 11.414], [2.068, 5.464, 8.337], [9.762, 4.772, 14.943], [4.138, 1.566, 9.722], [4.235, 5.044, 14.843], [8.352, 6.4, 7.566], [6.032, 5.204, 6.45], [10.206, 9.215, 8.708], [9.387, 3.276, 22.353], [1.881, 10.136, 21.734], [8.969, 0.968, 17.637], [6.176, 7.061, 18.769], [7.287, 3.165, 17.306], [5.41, 0.492, 17.785], [3.324, 8.537, 22.183], [4.936, 1.037, 14.695], [5.86, 7.918, 15.742], [6.237, 9.058, 17.431], [9.966, 8.62, 23.998], [5.876, 3.711, 21.065], [1.912, 1.541, 23.659], [3.093, 1.5, 21.996], [8.081, 6.744, 18.969], [4.895, 5.654, 21.07], [8.029, 4.305, 15.714], [4.141, 3.318, 22.149], [8.699, 1.357, 22.148], [9.073, 9.987, 19.071], [9.456, 8.041, 19.886], [6.823, 4.692, 22.894], [5.908, 10.338, 21.151], [1.863, 2.905, 15.533], [9.778, 6.97, 22.112], [7.225, 7.683, 23.924], [5.949, 6.556, 22.972], [2.869, 8.064, 20.067], [9.892, 10.111, 21.858], [1.517, 3.492, 21.86], [1.993, 8.588, 23.813], [7.759, 4.336, 20.186], [6.758, 1.93, 21.466], [0.638, 6.863, 23.573], [1.735, 6.752, 21.874], [9.012, 1.334, 20.149], [4.235, 6.658, 19.285], [10.266, 5.283, 20.269], [1.904, 4.967, 23.882], [3.909, 1.847, 18.621], [0.535, 0.575, 15.424], [5.533, 3.549, 13.021], [2.234, 9.086, 17.937], [2.706, 0.537, 17.342], [8.732, 5.18, 22.114], [5.098, 3.32, 19.345], [1.288, 3.744, 19.783], [3.803, 5.786, 17.564], [0.709, 7.026, 20.137], [3.036, 5.113, 22.174], [0.524, 3.325, 23.554], [2.524, 5.321, 20.051], [8.394, 8.479, 22.519], [9.908, 1.36, 23.841], [6.139, 1.596, 16.271], [1.029, 7.266, 18.185], [10.243, 3.291, 18.476], [7.392, 10.273, 22.517], [3.128, 4.192, 16.448], [9.928, 5.15, 23.894], [1.824, 5.656, 15.526], [5.409, 8.328, 21.736], [7.515, 6.813, 21.419], [4.198, 8.394, 17.853], [3.954, 6.703, 23.234], [4.32, 10.46, 22.421], [8.636, 5.701, 17.314], [0.543, 10.042, 18.569], [8.419, 2.819, 18.9], [7.034, 9.756, 19.57], [4.449, 0.844, 20.234], [0.7, 10.21, 23.447], [2.329, 3.328, 18.091], [8.244, 8.446, 17.748], [2.258, 1.964, 20.086], [3.814, 7.179, 15.812], [9.243, 8.103, 14.881], [7.47, 2.506, 14.873], [1.155, 4.264, 13.838], [7.82, 2.523, 11.533], [7.1, 10.295, 15.999], [7.331, 7.515, 13.957], [0.039, 6.792, 16.172], [6.789, 5.356, 14.532], [0.681, 1.526, 17.355], [9.09, 10.303, 15.08], [2.695, 0.989, 14.905], [6.718, 9.367, 12.946], [2.069, 8.505, 16.067], [4.492, 2.748, 16.712], [6.343, 1.537, 13.141], [0.034, 2.251, 12.308]]}, "structure_after_r2SCAN": {"cell_angstrom": [10.5, 10.5, 29.0], "elements": "O O Si Si Si O O O Si O O Si O O Si O Si O Si Si O O O O O Si O Si O O O O Si O Si Si O O Si O O O O Si O O O O O O Si O O Si O O O O O O Si O Si O Si Si O O O Si Si O O O O O O O Hf O O Hf O Hf O Hf Hf O Hf O Hf Hf O O Hf O O O Hf O O O O O O Hf O O Hf O O Hf O O Hf O Hf O Hf O Hf Hf Hf O Hf O Hf O O O Hf O O O O O O O O O Hf O O Hf O O O Y O O Y O O Y Y O Y Y Y O O O Y O", "tags": "11100011100110011011101000011110000000100010011110101111001111101011100022111121112122111221121122212221122111211111211112212211121212112211111211111111111111111111", "positions_angstrom": [[6.127, 0.334, 10.871], [9.607, 0.74, 10.448], [0.89, 6.536, 11.014], [5.177, 0.056, 6.741], [10.236, 8.836, 7.127], [8.065, 0.122, 8.44], [2.389, 2.402, 12.98], [2.641, 9.888, 9.943], [7.015, 3.41, 10.298], [1.141, 4.42, 7.521], [4.697, 5.555, 5.56], [1.498, 1.598, 11.952], [8.019, 4.604, 10.116], [2.021, 5.082, 5.156], [1.091, 3.98, 5.954], [0.948, 8.175, 11.251], [6.715, 9.307, 11.296], [6.965, 6.523, 6.704], [9.055, 10.002, 9.55], [4.671, 4.848, 9.32], [1.393, 6.353, 9.462], [5.476, 10.496, 8.304], [8.121, 6.873, 9.099], [4.266, 1.364, 6.342], [8.49, 2.088, 6.711], [3.159, 6.142, 5.686], [2.283, 10.496, 5.37], [5.643, 1.053, 9.479], [1.62, 5.667, 12.128], [1.692, 1.8, 10.374], [4.393, 6.288, 10.037], [9.384, 10.019, 6.331], [2.674, 8.983, 5.884], [4.204, 9.258, 6.462], [2.622, 1.268, 6.354], [8.585, 3.684, 6.368], [8.774, 4.814, 7.548], [2.877, 6.382, 7.273], [2.678, 0.939, 9.437], [6.706, 0.15, 6.135], [2.934, 7.616, 5.002], [1.292, 8.655, 6.716], [1.801, 10.475, 12.321], [8.154, 0.487, 6.862], [1.854, 2.555, 5.776], [8.164, 9.152, 10.587], [3.16, 4.403, 8.98], [8.545, 0.651, 12.97], [5.517, 4.028, 10.43], [9.471, 7.399, 6.934], [5.258, 4.912, 13.574], [7.084, 4.106, 5.777], [7.514, 6.69, 11.826], [9.104, 1.532, 11.778], [6.699, 2.25, 9.187], [5.664, 8.272, 10.694], [10.009, 3.853, 5.521], [5.543, 4.683, 7.924], [3.419, 8.22, 11.867], [9.858, 6.112, 10.995], [8.316, 6.156, 10.57], [5.003, 6.335, 12.68], [2.202, 9.172, 11.338], [2.164, 1.002, 7.914], [4.625, 7.218, 11.335], [2.068, 5.464, 8.337], [9.604, 4.75, 14.774], [4.138, 1.597, 9.704], [4.065, 4.993, 14.664], [8.352, 6.4, 7.566], [6.032, 5.204, 6.45], [10.206, 9.215, 8.708], [9.185, 3.222, 22.14], [1.679, 10.083, 21.521], [8.781, 0.926, 17.421], [5.973, 7.031, 18.572], [7.07, 3.131, 17.151], [5.225, 0.454, 17.625], [3.122, 8.483, 21.969], [4.826, 0.961, 14.516], [5.666, 7.865, 15.581], [6.033, 9.018, 17.264], [9.763, 8.566, 23.784], [5.672, 3.655, 20.855], [1.71, 1.488, 23.446], [2.89, 1.446, 21.783], [7.877, 6.733, 18.778], [4.695, 5.604, 20.863], [7.893, 4.257, 15.582], [3.939, 3.265, 21.935], [8.496, 1.304, 21.935], [8.896, 9.946, 18.883], [9.265, 8.016, 19.697], [6.62, 4.639, 22.68], [5.708, 10.293, 20.954], [1.626, 2.895, 15.41], [9.576, 6.916, 21.898], [7.022, 7.63, 23.711], [5.747, 6.503, 22.759], [2.667, 8.008, 19.86], [9.69, 10.058, 21.644], [1.314, 3.438, 21.646], [1.79, 8.534, 23.599], [7.567, 4.267, 20.002], [6.563, 1.874, 21.237], [0.436, 6.809, 23.359], [1.533, 6.698, 21.661], [8.838, 1.289, 19.942], [4.038, 6.613, 19.083], [10.069, 5.238, 20.066], [1.702, 4.914, 23.669], [3.708, 1.812, 18.44], [0.412, 0.536, 15.257], [5.462, 3.502, 12.908], [2.031, 9.032, 17.729], [2.525, 0.491, 17.172], [8.529, 5.126, 21.9], [4.9, 3.305, 19.118], [1.085, 3.707, 19.586], [3.643, 5.753, 17.359], [0.509, 6.977, 19.94], [2.833, 5.059, 21.96], [0.322, 3.271, 23.34], [2.327, 5.272, 19.835], [8.192, 8.426, 22.306], [9.705, 1.306, 23.628], [5.982, 1.54, 16.126], [0.828, 7.216, 17.988], [10.034, 3.265, 18.274], [7.189, 10.22, 22.304], [2.956, 4.159, 16.279], [9.726, 5.097, 23.68], [1.673, 5.624, 15.367], [5.206, 8.274, 21.522], [7.316, 6.767, 21.188], [3.992, 8.36, 17.65], [3.751, 6.65, 23.021], [4.117, 10.407, 22.207], [8.443, 5.661, 17.142], [0.341, 9.993, 18.344], [8.224, 2.771, 18.716], [6.846, 9.712, 19.376], [4.258, 0.837, 20.056], [0.497, 10.156, 23.234], [2.146, 3.306, 17.915], [8.046, 8.411, 17.559], [2.041, 1.903, 19.867], [3.613, 7.144, 15.595], [9.09, 8.078, 14.773], [7.37, 2.44, 14.755], [1.012, 4.257, 13.695], [7.81, 2.533, 11.479], [6.914, 10.242, 15.838], [7.179, 7.493, 13.912], [-0.129, 6.746, 15.992], [6.641, 5.311, 14.438], [0.508, 1.506, 17.17], [8.957, 10.265, 14.998], [2.61, 1.012, 14.827], [6.645, 9.359, 12.887], [1.869, 8.457, 15.866], [4.254, 2.637, 16.462], [6.283, 1.482, 13.046], [-0.007, 2.267, 12.258]]}, "run_times": ["melt and quench of 2 cells with the learned potential PET-MAD, 64 runs (164 atoms): 2,638 to 8,267 s each on 4 vCPUs (AMD EPYC, Intel Xeon).", "r²SCAN relaxation, 128 runs (164 atoms): 107 to 719 s each on 16 vCPUs (AMD EPYC, Intel Xeon).", "HSE06 single point, 4 runs (164 atoms): 399 to 619 s each on 16 vCPUs (AMD EPYC, Intel Xeon)."]}